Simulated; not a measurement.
{"formula": "K2AgNiBr6", "space_group": "I4/m", "property": "magnetic ground state among collinear orders", "method": {"name": "r²SCAN+U+rVV10 (U = 2.4 eV on Ni)", "program": "dft", "known_error": "On oxides and halides with a U in our tests, it told rightly whether a magnet has a net moment or is an antiferromagnet in 158 of 184, missed measured ordered moments by 0.3 μB on average, and gave an order to 10 of 11 that really have none. Its competing phases and elements may have used any of our builds. Put on one zero, their energies agreed within 0.13 meV per atom in nine of ten, but about one magnetic run in fifty ended in another state."}, "notes": ["The moments are spins alone, and a site's is that within a sphere whose radius is about 0.4 of its atom's shortest bond.", "A label such as Br2 counts that element's sites, in the structure's order.", "The polarisation is averaged over about 0.1 eV.", "With a U, an order of the d orbitals can distort a crystal far more than it really does."], "caution": "Some of these results are doubtful; see the notes after them.", "values": {"magnetic_order": "ferromagnetic", "kind_of_order_is_decided_in_this_method": false, "net_moment_μB_per_formula_unit": 1.0, "magnetisation_T": 0.042, "site_moments_μB": {"Ag": -0.22, "Ni": 1.51, "Br2": -0.06}, "spin_polarisation_at_fermi_level_percent": 100, "whole_band_gap_of_the_insulating_spin_eV": 1.98, "list_of_orders_from_another_structure_or_filling": [{"order": "parallel spins", "energy_meV_per_magnetic_atom": 0}, {"order": "spins opposed in 2/3 of the Ni–Ni pairs at 7.22 Å", "energy_meV_per_magnetic_atom": 85}, {"order": "spins opposed in 1/3 of the Ni–Ni pairs at 7.22 Å", "energy_meV_per_magnetic_atom": 122}, {"order": "spins opposed in all of the Ni–Ni pairs at 7.22 Å", "energy_meV_per_magnetic_atom": 138}]}, "structure": {"cell": {"a": 7.107, "c": 11.008}, "sites": [["K", "4d", 0, 0.5, 0.25], ["Ag", "2a", 0, 0, 0], ["Ni", "2b", 0, 0, 0.5], ["Br", "4e", 0, 0, 0.2719], ["Br", "8h", 0.1938, 0.3132, 0]], "relaxed_in": "r²SCAN+U+rVV10 (U = 2.4 eV on Ni)", "starting_structure": "a calculated one from the Open Quantum Materials Database"}, "ground_state": {"method": "r²SCAN+U+rVV10", "program": "dft", "energy_above_hull_meV_per_atom": 42}, "notes_on_the_results": {"notes": ["By their coarse meshes of k-points, the list's energies can be several meV off.", "The runs in the list of orders had another structure, spin state or filling of the orbitals than the ground state, so their energies don't measure the coupling of its spins.", "The crystal's relaxation began in space group R-3 with 10 atoms in the primitive cell, and didn't keep that symmetry, though it ended within 0.03 Å of some that it had lacked.", "The magnetic order is undecided, since the lowest states are too close to rank with confidence. One of them has opposed spins and no net moment, and the values are for another. The pairs that Br bridges at over 140° are Ag–Br–Ni at 5.03 Å (153°) and 5.50 Å (180°), all opposed.", "This is the lowest state found from seven collinear starts. The list's distances and energies, per Ni, are from rougher runs with fewer k-points, on the structure to which parallel spins first relaxed. With the two compared states relaxed and with the full k-points, the best other state lies 1.7 meV per Ni higher. The list leaves out the state without moments, which lies at +946.", "Parallel spins gain 50 meV per Ni by a distortion that changes the crystal's symmetry, to which an opposed order led, and the comparison allows for that.", "The electrons with a U may settle in several states, and this is the lowest that a search found in this cell. The orbitals with a U have less symmetry than the starting structure, and the atoms were free to follow.", "It is a half-metal, with its gap in the minority spin.", "The crystal comes out as a metal with its U, which suits insulators: a U favours moments, and an order of charges or orbitals that would open a gap can be missed."]}}